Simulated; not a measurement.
{"formula": "Ba3LaIrO6", "space_group": "R-3c", "property": "Seebeck coefficient against doping and temperature", "of": {"carriers": "electrons"}, "method": {"name": "Boltzmann equation at a constant relaxation time, on HSE06's bands with spin–orbit coupling, as our own script fitted them to its levels and r²SCAN's", "program": "The DFT code and BoltzTraP2 26.3.1", "known_error": "In our only tests with gaps over 1 eV in r²SCAN, on three oxides and TiCoSb, whose gaps reach 2.2 eV, it fell short of all 14 measured coefficients, typically by a third."}, "notes": ["BoltzTraP2 interpolated the bands from 96 k-points that symmetry leaves distinct, and misses further points near the edges by about 1 meV.", "Each mass is that of one parabolic band with as many electrons and the same conductivity or Seebeck coefficient.", "The values without an axis are for grains of all orientations side by side.", "While one sign of carrier conducts, the coefficient depends on how the relaxation time changes with energy, and not on its length. The second set of values has scattering in proportion to the density of states, which in doped crystals missed measurements by more, nearly always falling short, and sometimes had the wrong sign.", "The highest power factor is sought among the dopings of 10¹⁷ to 10²¹ per cm³ that give the coefficient the carriers' own sign, and leave the Fermi level within 0.5 eV of the gap.", "Doping only moves the Fermi level in the static crystal's bands, which is crude at 10²¹ per cm³. Phonon drag and polarons are left out, and whether the crystal can be so doped or so heated isn't calculated.", "The remaining notes are on the crystal's structure and ground state.", "In our tests on compounds of Rh, Ir, Pd, Pt or Au with oxygen or a halogen, the gap in r²SCAN was typically 30 to 50% narrower than HSE06's, which may itself be too wide.", "With spin–orbit coupling a gap in r²SCAN is usually too narrow, so it needn't be nearer the real one than the gap without."], "values": {"net_doping_per_cm3": [1e+18, 1e+19, 1e+20, 1e+21], "seebeck_coefficient_microvolt_per_K": {"300 K": [-551, -354, -166, -41], "600 K": [-633, -435, -240, -75], "900 K": [-678, -480, -284, -102]}, "seebeck_coefficient_with_scattering_by_density_of_states_microvolt_per_K": {"300 K": [-511, -315, -134, -20], "600 K": [-592, -394, -201, -36], "900 K": [-634, -436, -240, -55]}, "seebeck_coefficient_by_axis_microvolt_per_K": {"a": {"300 K": [-563, -365, -176, -41], "600 K": [-642, -444, -248, -72], "900 K": [-682, -484, -286, -98]}, "c": {"300 K": [-548, -350, -163, -41], "600 K": [-630, -432, -238, -76], "900 K": [-677, -479, -283, -103]}}, "conductivity_over_relaxation_time_1e18_per_ohm_m_s": {"300 K": [0.029, 0.29, 2.9, 26], "600 K": [0.028, 0.28, 2.8, 25], "900 K": [0.026, 0.26, 2.6, 22]}, "conductivity_over_relaxation_time_by_axis_1e18_per_ohm_m_s": {"a": {"300 K": [0.0092, 0.093, 0.96, 9.9], "600 K": [0.0097, 0.097, 0.98, 9.1], "900 K": [0.0093, 0.093, 0.92, 8.0]}, "c": {"300 K": [0.069, 0.69, 6.7, 59], "600 K": [0.065, 0.65, 6.4, 55], "900 K": [0.06, 0.59, 5.9, 50]}}, "fermi_level_above_the_conduction_band_bottom_eV": {"300 K": [-0.1, -0.04, 0.03, 0.23], "600 K": [-0.26, -0.14, -0.01, 0.22], "900 K": [-0.43, -0.25, -0.07, 0.19]}, "conductivity_mass_in_electron_masses": {"300 K": [0.97, 0.97, 0.98, 1.1], "600 K": [1.0, 1.0, 1.0, 1.1], "900 K": [1.1, 1.1, 1.1, 1.3]}, "seebeck_mass_in_electron_masses": {"300 K": [1.6, 1.6, 1.5, 1.4], "600 K": [1.5, 1.5, 1.5, 1.3], "900 K": [1.4, 1.4, 1.4, 1.2]}, "highest_power_factor_over_relaxation_time_1e10_W_per_m_K2_s": {"300 K": 8.0, "600 K": 19, "900 K": 28}, "doping_at_that_power_factor_per_cm3": {"300 K": 1e+20, "600 K": 3e+20, "900 K": 4e+20}, "seebeck_coefficient_at_that_power_factor_microvolt_per_K": {"300 K": -140, "600 K": -150, "900 K": -168}, "gap_of_these_bands_eV": 2.76}, "structure": {"cell": {"a": 10.362, "c": 11.957}, "sites": [["Ba", "18e", 0.3686, 0, 0.25], ["La", "6a", 0, 0, 0.25], ["Ir", "6b", 0, 0, 0], ["O", "36f", 0.0203, 0.174, 0.3932]], "relaxed_in": "r²SCAN", "starting_structure": "a guess, made by putting other elements into another crystal's structure, and relaxing or resizing it with learned potentials"}, "ground_state": {"method": "r²SCAN", "program": "dft", "energy_above_hull_meV_per_atom": 0, "magnetic_order": "none"}, "notes_on_the_results": {"notes": ["The bands are r²SCAN's, corrected by a fit to HSE06's own levels at 36 k-points. Near the edges the fit misses a point that is left out of it by about 3 meV, on average.", "The bands have a gap of 2.76 eV, against a gap of 1.76 eV in r²SCAN with spin–orbit coupling. HSE06 places f bands only roughly, so these results would be unreliable if the narrow f bands of La lay near a band edge, which this calculation doesn't tell.", "Within 0.3 eV of their bottom, the conduction bands have minima at Γ (one valley)."]}, "run_times": {"this_property": ["r²SCAN+SOC single point with band energies, 4 runs (22 atoms, 32 k-points): from 14 s (bands at 6 k-points) to 1.9 min (bands at 66 k-points) on 16 vCPUs, summing to 4.5 min.", "Gaussian-process model of a hybrid's correction to the bands, 3 runs: 1 to 2 s each on 4 vCPUs (Intel Xeon), summing to 4 s.", "HSE06+SOC single point with band energies, 5 runs (22 atoms, 3×3×3 k-mesh, bands at 6 k-points, light settings): 2.5 to 3.2 min each on 32 vCPUs, summing to 14 min.", "BoltzTraP2, band interpolation and Boltzmann transport (22 atoms, 11 bands, 96 irreducible k-points): 4 s on 4 vCPUs (Intel Xeon).", "BoltzTraP2, band interpolation and search for valleys (22 atoms, 11 bands, 96 irreducible k-points): 2 s on 4 vCPUs (Intel Xeon).", "Together these used 8.9 vCPU-hours."]}}